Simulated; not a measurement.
{"formula": "BiCrO3", "space_group": "R3m", "property": "band gap", "method": {"name": "HSE06, without phonons or spin–orbit coupling, but for the values that name the coupling", "program": "dft", "known_error": "In our tests on 44 magnetic insulators of 3d metals, HSE06 missed the measured gap, mostly an edge of absorption, by 0.7 eV on average, and was usually too wide."}, "notes": ["Whether the gap is direct is judged in the zone of the magnetic cell, which is twice as large as the crystal's primitive cell and folds its bands.", "Excitations within a partly filled d shell can absorb light far below this gap.", "That is with the moments along c, and is only an estimate, since a magnet's band edges may be other states in the two methods.", "The remaining notes are on the crystal's structure and ground state.", "r²SCAN+U can choose the wrong magnetic order, or give one to a crystal that really has none."], "caution": "The crystal's structure or ground state is in some doubt; see the notes after the results.", "structure": {"cell": {"a": 5.53, "c": 6.977}, "sites": [["Bi", "3a", 0, 0, 0], ["Cr", "3a", 0, 0, 0.4234], ["O", "9b", 0.1586, 0.8414, 0.2332]], "relaxed_in": "r²SCAN+U (U = 1 eV on Cr)", "starting_structure": "a calculated one from the Open Quantum Materials Database"}, "values": {"band_gap_eV": 3.31, "gap_type": "indirect", "least_direct_gap_eV": 3.37, "band_gap_with_spin_orbit_eV": 3.0, "sizes_of_the_largest_moments_within_atomic_spheres_μB": {"Cr": 2.4}}, "measured": ["Measured on BiCrO3 (monoclinic distorted perovskite, C2/c): band gap 1.4 eV (powder, soft X-ray emission and absorption).", "Measured on BiCrO3 (C2/c): band gap 2.7 eV (approximate value).", "Measured on BiCrO3 (monoclinic distorted perovskite, C2/c): ordered moment 2.55 μB (powder, for Cr, neutron diffraction).", "Measured on CrBiO3 (C2/c): ordered moment 2.55 μB (for Cr, by neutron diffraction)."], "ground_state": {"method": "r²SCAN+U", "program": "dft", "energy_above_hull_meV_per_atom": 44, "band_gap_eV": 2.29, "band_gap_with_spin_orbit_eV": 1.99, "magnetic_order": "antiferromagnetic"}, "notes_on_the_results": {"notes": ["The gap with spin–orbit coupling is HSE06's, less the 0.31 eV that the coupling takes from the gap in r²SCAN+U on this structure.", "The remaining notes are on the crystal's structure and ground state.", "The crystal's relaxation began in space group Cm with 5 atoms in the primitive cell, and ended within 0.03 Å of the higher symmetry of space group R3m.", "Another structure of this formula, one from the Materials Project in space group Pnma, lies 25 meV per atom below the crystal.", "Another structure of this formula, a measured one (COD 4004038) in space group C2/c, lies 24 meV per atom below the crystal."]}, "run_times": {"this_property": ["HSE06 single point with band energies (10 atoms, 4×4×4 k-mesh, bands at 1 k-point, spin-polarised): 26 s on 16 vCPUs (Intel Xeon)."]}}